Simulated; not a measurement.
{"fragment": "CH2CHCH", "formula": "C3H4", "face": "θ-CuAl₂(001)", "about": "Part of a network of reactions for the thermal atomic layer deposition of CuAl2 on itself. The slab was cut from the crystal at rev-vdW-DF2's lattice (a = 6.044, c = 4.870 Å), and is 7.1 Å thick, with its lowest 55% of atoms held and Al outermost. In rev-vdW-DF2 it had the lowest surface energy of 29 endings of 9 low-index faces that aren't polar, each in its smallest cell, at chemical potentials midway between those of the film's equilibria with its two neighbouring solids. In rev-vdW-DF2's tests of this slab with Cl, CO and an adatom, a finer k-mesh than the energies' moved an energy of adsorption by up to 0.07 eV (5.8%), a wider cell (where the site was the same) by 0.02 eV (1.8%), and more held layers by 0.10 eV (8.0%), where the percentages are of those energies' mean size. The film is taken to be this form of the crystal, though it may grow in another, or be amorphous.", "method": "Plane-wave PAW DFT. rev-vdW-DF2 made the structures and vibrations, from starts that learned potentials proposed, and r²SCAN+rVV10, optB88-vdW and RPBE are single points on those structures. optB88-vdW is close kin to rev-vdW-DF2, so their agreement shows little, and RPBE has no dispersion, so it binds large fragments too weakly. A star marks what is adsorbed. Each fragment is alone in its cell on a clean face, where a film that grows is crowded and rough. Energies are electronic, with no zero-point energy unless they say so. The slab is Al64Cu24, with its lowest 48 atoms held, in a cell of 1.46 nm² by 22.5 Å, with a dipole correction. Its k-mesh is 3×3 for structures and 3×3 for energies, which are extrapolated from a Gaussian smearing of 0.2 eV. Each energy had a search for lower electronic states. rev-vdW-DF2's also tested for a magnet, and the other methods have spin only where it found one. Free molecules and solids were relaxed in rev-vdW-DF2 too, in cells and meshes of their own, and each method has one cutoff for them and the slab. Atoms count as bonded within 1.22 times the sum of their covalent radii plus 0.1 Å, and hollows of different stacking aren't told apart. Wavenumbers are with the slab held still, so by the reduced mass the stretch of a bond to one of its atoms is too low, by up to about half where that atom is much the lighter.", "search": "The learned potential PET-MAD relaxed 112 starts, which were made by docking it at random sites. It then tried 64 changes to the lowest. Another learned potential relaxed 144 more starts. DFT relaxed 2 of the proposed structures.", "known_errors": ["Against 9 binding energies of H, O and small molecules on Ru, Rh and Ir, derived from measurements, the mean absolute error was 0.33 eV (29% of the mean size) in rev-vdW-DF2, 0.49 (43%) in r²SCAN+rVV10, 0.33 (29%) in optB88-vdW and 0.29 (25%) in RPBE. In rev-vdW-DF2, all of them were too strong. RPBE's error is mostly that of NH₃ and two alkanes, which it binds too weakly or not at all. In rev-vdW-DF2, 7 differences between them of over 0.2 eV (0.61 on average) were 25% off, and 100% had the right sign. So rev-vdW-DF2 missed our pass mark (0.2 eV and 25%, with differences under 50% off and 85% right in sign). Trends between faces are barely tested. No measured case had a halogen, a precursor or a large ligand, or was on Mo or a compound.", "A random 75 early fragments were searched again, about three times as hard and from another seed. In rev-vdW-DF2 that found a state over 0.1 eV lower (3% of a mean formation energy) in 6 of them, by at most 0.8 eV. The larger ones among them had had about 50 to 65 starts on PET-MAD, where later ones have 112."], "first_starts_that_became_something_else_on_PET-MAD": {"cyclo[CH2CHCH]*": 2}, "formation_energy_eV": {"reaction": "3 CH4(g) → CH2CHCH* + 4 H2(g)", "rev-vdW-DF2": 2.55, "r²SCAN+rVV10": 2.75, "optB88-vdW": 2.46, "RPBE": 3.38, "range": "0.92 eV, 33% of their mean size (0.29 eV without RPBE)", "signs": "agree"}, "in_rev-vdW-DF2": {"bonded": "C to 2 Al; C to 1 Al", "bonds_to_the_slab_Å": {"C1–Al(s)": [2.02, 2.12], "C5–Al(s)": [2.15]}, "own_bonds_Å": {"C1–H2": 1.1, "C1–C3": 1.42, "C3–H4": 1.1, "C3–C5": 1.42, "C5–H6": 1.1, "C5–H7": 1.09}, "bader_charge_e": -1.59, "bader_charges_e": {"C1": -1.15, "H2": 0.01, "C3": -0.03, "H4": 0.03, "C5": -0.49, "H6": 0.03, "H7": 0.02}, "work_function_eV": {"clean": 4.06, "with_it": 3.86}, "largest_move_of_a_slab_atom_Å": 0.32, "wavenumbers_cm-1": "110 164 228 287 343 393 549 658 759 784 946 988 1048 1208 1250 1391 1448 2932 2958 2974 3068", "poses_and_their_eV_above_it_on_the_structures_mesh": [["C to 2 Al; C to 1 Al", 0.0], ["C to 2 Al; C to 1 Al (×2)", 0.01]], "structure_Å": "C1 0.00 0.00 1.51; H2 -0.50 0.90 1.91; C3 1.04 -0.48 2.34; H4 1.50 0.23 3.04; C5 1.61 -1.77 2.26; H6 0.90 -2.60 2.15; H7 2.42 -2.00 2.96; Al(s) -1.01 -1.10 0.15; Al(s) 1.06 0.94 -0.07; Al(s) 2.26 -2.06 0.23"}, "run_times": ["a search for a fragment's poses with the learned potential PET-MAD (95 atoms): 534 s on 16 vCPUs (AMD EPYC).", "relaxations with a learned potential, and not DFT (95 atoms): 21 s on one shared H100.", "rev-vdW-DF2 relaxation of a slab, 3 runs (88 to 95 atoms): 45 to 208 s each on 16 vCPUs (AMD EPYC, Intel Xeon).", "rev-vdW-DF2 single point on a slab, with a search for lower electronic states, 4 runs (88 to 95 atoms): 23 to 325 s each on 16 vCPUs (AMD EPYC, Intel Xeon).", "r²SCAN+rVV10 single point on a slab, with a search for lower electronic states, 2 runs (88 to 95 atoms): 96 to 457 s each on 16 vCPUs (AMD EPYC, Intel Xeon).", "optB88-vdW single point on a slab, with a search for lower electronic states, 2 runs (88 to 95 atoms): 29 to 82 s each on 16 vCPUs (AMD EPYC).", "RPBE single point on a slab, with a search for lower electronic states, 2 runs (88 to 95 atoms): 28 to 41 s each on 16 vCPUs (AMD EPYC).", "rev-vdW-DF2 force constants of an adsorbate by finite differences in the DFT code, 2 runs (95 atoms): 423 to 455 s each on 16 vCPUs (AMD EPYC)."]}